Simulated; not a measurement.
{"formula": "BiB3O6", "space_group": "P2_1/c", "property": "point defect", "of": {"defect": "Si on B's site", "site": ["B", "4e", 0.319, 0.6614, 0.7941]}, "method": {"name": "DD-RSH-CAM supercell at one k-point, with the atoms held where r²SCAN left them after a search in PBEsol, and corrected for its size", "program": "VASP 6.6.1, with our DFT code for the band gap and the permittivities, and pydefect 0.10.1 for the correction", "known_error": "Seventeen donors' levels were 0.19 eV from measured ones on average, but the six deeper than 0.1 eV were 0.4 off and the worst 1.7."}, "notes": ["VASP then ran DD-RSH-CAM on four of the defect's structures and on the perfect cell, with the atoms held. Those are the states that were stable in r²SCAN or might become so, and the hybrid hasn't tested any other charge. The valence-band top is the perfect cell's highest level, moved by r²SCAN's step from its k-point to the true top, and the gap of 6.1 eV is DD-RSH-CAM's by our DFT code. These values leave out spin–orbit coupling, which narrows the ground state's gap by 0.54 eV. DD-RSH-CAM's share of exact exchange falls from 100% at short range to 25% at long range, which is the inverse of the crystal's electronic permittivity, and is half way between at 0.3 Å.", "Only the nearest neighbours are listed, so longer bonds may be left out.", "The remaining notes are on the crystal's structure and ground state.", "With spin–orbit coupling a gap in r²SCAN is usually too narrow, so it needn't be nearer the real one than the gap without."], "caution": "Some of these results are doubtful; see the notes after them.", "structure": {"cell": {"a": 4.263, "b": 11.713, "c": 7.278, "beta": 91.02}, "sites": [["Bi", "4e", 0.1609, 0.1149, 0.3695], ["B", "4e", 0.2, 0.0926, 0.8687], ["B", "4e", 0.3105, 0.6253, 0.4348], ["B", "4e", 0.319, 0.6614, 0.7941], ["O", "4e", 0.1481, 0.6266, 0.6173], ["O", "4e", 0.1929, 0.5296, 0.3215], ["O", "4e", 0.2117, 0.7223, 0.3246], ["O", "4e", 0.2288, 0.5795, 0.9389], ["O", "4e", 0.3441, 0.1581, 0.7258], ["O", "4e", 0.3559, 0.1162, 0.0411]], "relaxed_in": "r²SCAN", "starting_structure": "a calculated one from the Materials Project"}, "values": {"host_band_gap_eV": 6.06, "stable_charges": [1, 0, -1], "transition_levels": [{"charges": "+1/0", "above_valence_band_eV": 5.15, "below_conduction_band_eV": 0.91}, {"charges": "0/-1", "above_valence_band_eV": 5.34, "below_conduction_band_eV": 0.71}]}, "ground_state": {"method": "r²SCAN", "program": "our DFT code", "energy_above_hull_meV_per_atom": 0, "magnetic_order": "none"}, "notes_on_the_results": {"notes": ["Charges from +1 to −1 were calculated, in a supercell of 120 atoms whose images lie 8.5 Å apart. There, at one mean-value k-point, away from Γ, VASP relaxed 14 defect structures with PBEsol, and then, with r²SCAN, the best at each charge that the defect held. A relaxation stops, often at its first step in the second functional, once it is predicted to gain under 4 meV more in the first or 8 meV in the second, and that gain is counted. One that runs out of steps may have up to 50 meV left. The size correction (after Kumagai and Oba) uses a static permittivity of 11 to 26 by axis. Of three sites it is on the one that is lowest at a charge of +1, by 0.24 and 0.31 eV in PBEsol. Its other charges were started only there, and on another site its levels may differ.", "As the Fermi level rises through the gap, the defect's charge goes from +1 to 0, then −1. (+1/0) lies 5.15 eV above the valence-band top and 0.91 eV below the conduction-band bottom. (0/−1) lies 5.34 eV above the valence-band top and 0.71 eV below the conduction-band bottom.", "Counting from the valence-band top, the study from r²SCAN's energies, in HSE06's gap of 4.9 eV, has (+1/0) at 3.92 eV; (0/−1) unsettled at 4.84 eV. That puts (+1/0) 1.01 eV below HSE06's conduction-band bottom. That study's energy at a charge of 0 isn't plain r²SCAN's, whose self-interaction tends to spread a carrier. The trapped electron's energy is taken from its orbital, as calculated in the same structure without that carrier.", "At a charge of +1, it has 4 O at 1.58 to 1.64 Å, where B had 4 O at 1.45 to 1.52 Å. At a charge of 0, with one unpaired electron and 77% of the atoms' spin on one Bi, it has 4 O at 1.58 to 1.65 Å, where B had 4 O at 1.45 to 1.52 Å. At a charge of −1, it has 4 O at 1.64 to 1.76 Å, where B had 4 O at 1.45 to 1.52 Å, and lies 0.4 Å off the site, and one O atom has moved 1.2 Å off its site.", "With self-interaction taken out, the study in r²SCAN traps an electron 1.01 eV from the conduction-band bottom, at a charge of 0. Methods can differ by half an eV or more on such a carrier, even on one structure.", "The charge 0 is stable by only 0.09 eV, which is within this method's error, so it may not be stable at all. In the study in r²SCAN, the last electron at a charge of −1 is bound hardly more deeply, if at all, than one that traps itself in the perfect crystal, which gains 0.72 eV with its self-interaction avoided. So it may belong or pass to the host, and that charge may not be stable. In our tests on nine oxides of Zn, Cd or main-group metals, DD-RSH-CAM's gap was always wider than the measured one, by 0.7 eV on average. So this gap may be too wide, and levels may lie nearer one edge or both than is given.", "Another form of this crystal is 4 meV per atom lower, so this one may be unstable to a distortion that this supercell can't hold.", "The remaining notes are on the crystal's structure and ground state.", "Without spin–orbit coupling, a wide gap in r²SCAN of an oxide of Bi is typically within about 10% of the measured edge of absorption."]}, "run_times": {"this_property": ["Our DFT code, r²SCAN DFPT permittivity and Born charges with their ground state (40 atoms, 24 k-points, further k-points of its own for the field's response): 27 s on 16 vCPUs (AMD EPYC).", "Our DFT code, RPA@r²SCAN dielectric matrix at one q-point with its ground state (40 atoms, 2 k-points, 1,516 empty bands, 150 eV screening cutoff): 54 s on 16 vCPUs (AMD EPYC).", "Our DFT code, DD-RSH-CAM single point (40 atoms, 20 k-points): 2.1 min on 16 vCPUs (AMD EPYC).", "Our DFT code, DD-RSH-CAM's screened stand-in single point with band energies (40 atoms, 20 k-points, bands at 4 k-points): 3.9 min on 16 vCPUs (AMD EPYC).", "Our DFT code, r²SCAN single point (40 atoms, 24 k-points): 19 s on 4 vCPUs (AMD EPYC).", "Our DFT code, HSE06 single point with band energies (40 atoms, 20 k-points, bands at 4 k-points): 2.9 min on 16 vCPUs (AMD EPYC).", "Our DFT code, r²SCAN single point with band energies (40 atoms, 56 k-points, bands at 4 k-points): 15 s on 16 vCPUs (AMD EPYC).", "Our DFT code, r²SCAN DFPT Γ-point phonons, permittivity and Born charges with their ground state (40 atoms, 24 k-points, further k-points of its own for the field's response): 87 s on 16 vCPUs (AMD EPYC).", "pydefect, finite-size charge corrections, 24 runs: 2 to 11 s each on 4 vCPUs, summing to 84 s.", "Its runs, timed or not, include those on the perfect crystal, and the semilocal search for the defect's structures."]}}